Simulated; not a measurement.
{"formula": "Ta2Fe", "space_group": "I4/mmm", "property": "relaxed structure and formation energy", "method": {"name": "r²SCAN", "program": "our DFT code", "known_error": "On magnetic metals in our tests, it missed measured formation enthalpies by 0.08 eV per atom and volumes by 2% on average. Its competing phases and elements may have used any of our builds. Put on one zero, their energies agreed within 0.13 meV per atom in nine of ten, but about one magnetic run in fifty ended in another state."}, "notes": ["A learned potential took the relaxation's first steps, and DFT finished it. No distortion of lower symmetry was looked for, except any that an order of spins or orbitals brings, so the crystal may be unstable against one.", "The values with spin–orbit coupling rest on a further run, with no atom moved and the spins started along c. All the others leave it out. In our tests on six compounds, our DFT code and VASP differed by 0.01 eV per atom on average in the coupling's effect on the formation energy.", "The hull is built from a list of measured and predicted phases of these elements, in the same method. Most of those were relaxed by a learned potential and then loosely by DFT, which in a few left the potential's cell as it was.", "In our tests the cohesive energies of 22 transition metals missed by 0.4 eV per atom on average, and a compound carries its elements' errors in proportion.", "The states at the Fermi level are averaged over about 0.1 eV.", "The formation energy is relative to bcc Ta and ferromagnetic bcc Fe.", "r²SCAN puts the magnetic metals Cr, Fe and Co too low in energy beside many of their compounds, so one that has been made can seem unstable, most of all where that element is among its competing phases. In our tests, the formation energies of CoSb, Co₂P, Zr₂Co, HfCo₂, FeGe, FeSi and Cr₃Si lay about 0.1 to 0.2 eV per atom above measured ones, but those of Pt's alloys with Cr or Fe (CrPt₃, FePt, FePt₃ and Fe₃Pt) lay about as far below.", "r²SCAN can give a metal moments that are too large, or that the real one lacks, and can choose the wrong order."], "values": {"formation_energy_eV_per_atom": -0.043, "energy_above_hull_meV_per_atom": 24, "cohesive_energy_eV_per_atom": 6.9, "band_gap_eV": 0.0, "states_at_fermi_level_per_eV_per_atom": 0.39, "unenhanced_sommerfeld_coefficient_mJ_per_K2_per_mol_of_atoms": 0.92, "density_g_per_cm3": 14.67, "volume_Å3_per_atom": 15.76, "magnetic_order": "ferromagnetic", "kind_of_order_is_decided_in_this_method": true, "net_moment_μB_per_formula_unit": 0.83, "formation_energy_with_spin_orbit_eV_per_atom": -0.055, "band_gap_with_spin_orbit_eV": 0.0, "states_at_fermi_level_with_spin_orbit_per_eV_per_atom": 0.4, "dimensions_of_bonding": 3, "is_polar": false, "nearest_neighbours_Å": {"Ta–Fe": 2.67}, "neighbours": {"Ta": "4 Fe at 2.67 Å and 9 Ta (4 at 2.88, 1 at 3.06 and 4 at 3.10 Å)", "Fe": "8 Ta at 2.67 Å and 4 Fe at 3.10 Å"}, "lowest_mixture_of_other_formulas": [{"formula": "Ta7Fe6", "space_group": "R-3m", "share_of_atoms": 0.722, "formation_energy_eV_per_atom": -0.089, "structure_is_from": "the Materials Project"}, {"formula": "Ta", "space_group": "P-42_1m", "share_of_atoms": 0.278, "formation_energy_eV_per_atom": -0.01, "lies_below_the_elements_reference": true, "structure_is_from": "the Materials Project"}], "energy_above_that_mixture_meV_per_atom": 24}, "structure": {"cell": {"a": 3.098, "c": 9.851}, "sites": [["Ta", "4e", 0, 0, 0.3446], ["Fe", "2a", 0, 0, 0]], "relaxed_in": "r²SCAN", "before_relaxation": {"source": "a calculated one from the Alexandria database", "space_group": "I4/mmm", "cell": {"a": 3.109, "c": 9.811}, "sites": [["Ta", "4e", 0, 0, 0.3446], ["Fe", "2a", 0, 0, 0]]}}, "notes_on_the_results": {"notes": ["Another structure of this formula, one built by analogy with a form of Ta₂Ni, in space group I4/mcm, lies 36 meV per atom above the crystal."]}, "run_times": {"relaxation_and_ground_state": ["The learned potential PET-OMat, first guess at the structure, which DFT may not use (3 atoms): 12 s on 4 vCPUs (AMD EPYC).", "Our DFT code, r²SCAN single point, 12 runs: from 6 s (3 atoms, 200 k-points, spin-polarised) to 21 s (12 atoms, 256 k-points, spin-polarised, light settings) on 4 vCPUs (AMD EPYC), summing to 2.4 min.", "Our DFT code, r²SCAN single point, 2 runs (spin-polarised, light settings): 9 s (12 atoms, 288 k-points) and 10 s (6 atoms, 576 k-points) on 16 vCPUs (AMD EPYC).", "Our DFT code, r²SCAN relaxation (3 atoms, 800 k-points, spin-polarised, 6 steps): 15 s on 4 vCPUs (AMD EPYC).", "Our DFT code, r²SCAN relaxation, 4 runs (spin-polarised): from 8 s (6 atoms, 392 k-points, 5 steps) to 19 s (3 atoms, 4,608 k-points, 5 steps) on 16 vCPUs (AMD EPYC), summing to 49 s.", "Our DFT code, r²SCAN single point, 2 runs (3 atoms, spin-polarised, light settings): 14 s (800 k-points) and 14 s (784 k-points) on 4 vCPUs (AMD EPYC).", "Our DFT code, r²SCAN single point with band energies (3 atoms, 4,608 k-points, bands at 387 k-points, spin-polarised): 11 s on 16 vCPUs (AMD EPYC).", "Our DFT code, r²SCAN single point with density of states (3 atoms, 3,087 k-points, spin-polarised): 24 s on 4 vCPUs (AMD EPYC).", "Our DFT code, r²SCAN+SOC single point with density of states (3 atoms, 3,087 k-points): 16 s on 16 vCPUs (AMD EPYC).", "Together these used 40 vCPU-minutes."]}}